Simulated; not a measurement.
{"formula": "Co2MnGa", "space_group": "P4/mmm", "property": "plasma frequency and Fermi velocity", "method": {"name": "r²SCAN", "program": "The DFT code and BoltzTraP2 26.3.1", "known_error": "In our tests on 28 metals, its plasma frequencies missed the measured ones by 13% in the median and were mostly too high, most of all in the magnets Fe and FeSn, at 1.7 and 2.6 times the measured."}, "notes": ["BoltzTraP2 interpolated the bands from 936 irreducible k-points. The sums over the Fermi surface are at 300 K, without spin–orbit coupling. The plasma frequency is Drude's, unscreened. All electrons are taken to have one mean free path λ, which isn't calculated. Correlations that make electrons heavier are left out.", "These are the figures of the magnetic order that is given, and can change much with that order.", "The remaining notes are on the crystal's structure and ground state.", "r²SCAN puts the magnetic metals Cr, Fe and Co too low in energy beside many of their compounds, so one that has been made can seem unstable, most of all where that element is among its competing phases.", "A non-collinear magnetic order, of which none was calculated, may be lower.", "r²SCAN can give a metal moments that are too large, or that the real one lacks, and can choose the wrong order."], "caution": "The crystal's structure or ground state is in some doubt; see the notes after the results.", "structure": {"cell": {"a": 3.989, "c": 2.892}, "sites": [["Co", "2e", 0, 0.5, 0.5], ["Mn", "1a", 0, 0, 0], ["Ga", "1c", 0.5, 0.5, 0]], "relaxed_in": "r²SCAN", "starting_structure": "a calculated one from the Open Quantum Materials Database"}, "values": {"plasma_frequency_eV": 3.68, "rms_fermi_velocity_1e5_m_per_s": 3.01, "resistivity_times_mean_free_path_1e-16_ohm_m2": 12.3, "lowest_plasma_frequency_eV": 3.49, "highest_plasma_frequency_eV": 4.02, "resistivity_times_mean_free_path_along_best_axis_1e-16_ohm_m2": 10.2, "resistivity_times_mean_free_path_along_worst_axis_1e-16_ohm_m2": 13.7, "spin_polarisation_of_current_percent": 56}, "ground_state": {"method": "r²SCAN", "program": "dft", "energy_above_hull_meV_per_atom": 45, "magnetic_order": "ferromagnetic"}, "notes_on_the_results": {"notes": ["The plasma frequency is 3.49 eV in the ab plane and 4.02 along c, with a root mean square of 3.68.", "The resistivity times λ is 13.7 × 10⁻¹⁶ Ω m² in the ab plane and 10.2 along c, with a harmonic mean of 12.3.", "The mean plasma frequency is 3.24 eV for the majority spin and 1.73 eV for the minority spin, which add in squares. In these sums the two spins have 0.34 and 0.32 states per eV and atom, with root-mean-square velocities of 3.70 and 2.03 × 10⁵ m/s. With one relaxation time, the current's spin polarisation is 56%, in favour of the majority spin.", "The remaining notes are on the crystal's structure and ground state.", "Another structure of this formula, one from the Materials Project in space group Fm-3m, lies 44 meV per atom below the crystal."]}, "run_times": {"this_property": ["r²SCAN single point with band energies (4 atoms, 4,608 k-points, bands at 150 k-points, spin-polarised): 29 s on 4 vCPUs (AMD EPYC).", "r²SCAN single point with band energies, 4 runs (4 atoms, 4,608 k-points, spin-polarised): from 11 s (bands at 320 k-points) to 17 s (bands at 936 k-points) on 16 vCPUs (AMD EPYC), summing to 56 s.", "BoltzTraP2, band interpolation and Boltzmann transport, 3 runs (4 atoms, 10 bands): from 14 s (392 irreducible k-points) to 24 s (936 irreducible k-points) on 4 vCPUs (AMD EPYC), summing to 54 s.", "Together these used 20 vCPU-minutes."]}}